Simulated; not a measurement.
{"material": "amorphous Sn₇₆Mg₁₉Ga₅ oxide", "nominal_atomic_percent": {"Ga": 1.8, "Mg": 6.82, "O": 64.09, "Sn": 27.29}, "how_its_cells_were_made": "The learned potential PET-MAD-S 1.6 cooled 6 melts of about 102 atoms (starting temperature 3300 to 3700 K) at 73 to 240 K/ps, with its pressure corrected to DFT's, to 45% of their starting temperature, and then to 300 K in a few ps. VASP, in r²SCAN+rVV10 without spin, then relaxed each glass's atoms and volume at 0 K. Springs kept the hot anions from pairing. So fast a quench leaves more disorder than a real glass has, and the composition may really crystallise or unmix.", "cell": "Number 3 of 6. One cell's values scatter about the glass's.", "atoms_in_the_cell": {"Ga": 2, "Mg": 7, "O": 66, "Sn": 28}, "structure": {"method": "A learned potential's quench, last relaxed in r²SCAN+rVV10 by our DFT code.", "cubic_cell_side_angstrom": 10.873, "positions_angstrom": {"Ga": [[7.41, 1.51, 9.18], [8.98, 4.9, 9.37]], "Mg": [[10.52, 10.48, 2.8], [1.88, 9.35, 4.45], [8.3, 7.4, 7.23], [9.67, 4.82, 6.6], [7.56, 10.34, 1.46], [2.64, 2.68, 0.14], [6.14, 5.64, 7.67]], "O": [[2.64, 7.25, 8.67], [8.73, 9.34, 8.14], [4.29, 1.6, 0.51], [4.31, 1.69, 6.22], [6.1, 2.65, 9.84], [10.34, 5.91, 4.92], [7.76, 7.01, 3.65], [0.97, 5.24, 7.13], [2.26, 7.42, 5.11], [8.52, 8.51, 5.59], [6.2, 9.06, 2.24], [0.89, 2.4, 10.17], [10.78, 9.13, 4.46], [9.93, 3.71, 8.27], [8.29, 6.13, 0.2], [8.22, 9.29, 10.77], [10.75, 3.46, 1.69], [5.93, 4.11, 1.34], [3.72, 10.02, 1.3], [9.31, 0.52, 6.02], [4.84, 6.84, 6.81], [9.04, 3.77, 10.86], [3.53, 10.67, 4.22], [7.22, 4.72, 9.0], [4.07, 2.98, 3.32], [3.37, 5.0, 5.44], [4.87, 5.83, 9.44], [6.66, 0.07, 5.06], [3.24, 9.62, 6.97], [1.05, 5.42, 9.8], [8.67, 9.67, 2.97], [6.76, 7.39, 8.5], [3.19, 4.47, 0.75], [6.35, 0.12, 10.06], [1.1, 3.41, 5.02], [5.36, 6.4, 1.18], [6.74, 1.65, 7.5], [2.19, 1.72, 1.91], [2.39, 10.17, 9.86], [0.21, 8.0, 6.89], [9.13, 1.09, 9.46], [0.15, 10.43, 8.25], [9.55, 6.35, 8.34], [2.05, 4.89, 3.13], [1.1, 10.81, 5.92], [6.65, 3.12, 4.79], [1.28, 9.4, 2.4], [8.37, 4.25, 2.92], [9.26, 3.02, 5.68], [4.95, 8.79, 10.04], [3.81, 7.02, 3.0], [1.28, 2.04, 7.35], [5.9, 0.89, 2.42], [2.88, 7.48, 0.52], [5.44, 5.32, 4.1], [10.58, 0.04, 0.65], [5.26, 4.05, 7.02], [3.08, 3.65, 9.07], [8.14, 1.43, 1.07], [0.21, 8.33, 10.13], [0.09, 1.36, 3.67], [3.75, 0.97, 8.67], [5.3, 8.67, 4.94], [10.4, 6.72, 2.18], [5.66, 9.73, 7.63], [7.77, 5.61, 6.28]], "Sn": [[7.71, 1.72, 5.76], [3.9, 0.89, 2.58], [1.98, 0.15, 7.83], [4.75, 2.64, 8.23], [7.45, 5.09, 4.39], [7.12, 9.03, 4.1], [1.45, 5.51, 5.1], [4.81, 10.55, 5.87], [6.3, 2.23, 1.02], [0.59, 6.95, 8.47], [4.3, 10.76, 10.3], [0.06, 1.77, 5.66], [9.74, 7.55, 3.86], [4.66, 3.45, 5.19], [9.45, 5.11, 1.54], [9.85, 9.98, 9.81], [4.33, 8.19, 8.11], [10.01, 2.02, 0.26], [4.13, 5.0, 2.4], [3.03, 5.79, 10.13], [1.03, 3.65, 8.55], [6.96, 9.19, 9.2], [4.2, 6.9, 4.97], [10.15, 9.63, 6.43], [6.44, 5.45, 10.68], [1.21, 3.01, 3.06], [4.59, 8.17, 1.53], [1.61, 9.07, 0.53]]}}, "density": {"method": "The volume that VASP's r²SCAN+rVV10 gave after the learned potential's quench.", "known_error": "It was 4% from the measured density (root mean square) in 45 oxide glasses and dense films.", "g_per_cm3": 6.06}, "thermal_conductivity": {"method": "Calculated by the harmonic theory of Allen and Feldman, in r²SCAN+rVV10 without spin, by our plane-wave PAW DFT code. That relaxed the cell's atoms again at its volume, to 0.003 eV/Å, and found its force constants by perturbation theory, at 500 eV and Γ. They were interpolated to 4×4×4 wavevectors, with the long-ranged forces of the Born charges. A mode's diffusivity sums its couplings to the others by the heat flux, and we gave that sum's delta function a Gaussian's standard deviation of 1.1 meV, which is four spacings of the lower half of the modes. The modes have Bose–Einstein statistics, and the structure is frozen at every temperature. Anharmonicity, the long free paths of sound waves, any electrons' heat and a film's interfaces are left out.", "known_error": "It usually reads low, and it failed its check on films. For about 55 bulk oxide glasses at room temperature, it gave a median 0.8 of the measured value, and 0.65 to 1.1 for eight in ten. About a quarter of those were measured as diffusivities, which we multiplied by our own heat capacities. For 19 oxide and nitride films the median was 0.8 too, but that range was 0.5 to 1.6, and it predicted the changes between one laboratory's films no better than assuming none. In–Zn and In–Ga–Zn oxides read 0.45 to 0.75, and no oxide of Hf or Zr could be checked. Other temperatures are nearly unchecked, and the cold values can be much lower still, as Si₃N₄'s was at 100 K.", "at_300_k_w_per_m_k": 0.825, "along_x_y_and_z_at_300_k_w_per_m_k": [0.855, 0.798, 0.822], "by_temperature_w_per_m_k": {"100 K": 0.426, "150 K": 0.584, "200 K": 0.695, "250 K": 0.772, "300 K": 0.825, "400 K": 0.891, "500 K": 0.927, "600 K": 0.948}}, "dielectric_response": {"method": "Perturbation theory in r²SCAN+rVV10 by our DFT code, on a shifted 2×2×2 mesh, with the ions' part from the harmonic modes at Γ. One soft mode can dominate that part in a cell.", "known_error": "These weren't themselves checked against measurements. In 356 oxide cells both constants were a median 2% above those of a method in VASP, whose static constant erred by about 25% against measured oxides. That one was 1.6 to 1.8 times too high for five of nine films with much La or Zr, and only 0.4 to 0.6 of the four highest measured constants, those of Nb₂O₅, SrTa₂O₆, LaLuO₃ and a bismuth borate.", "electronic_dielectric_constant": 4.06, "static_dielectric_constant": 16.0, "mean_born_charges_e": {"Ga": 2.84, "Mg": 2.19, "O": -2.03, "Sn": 4.04}}, "notes_on_the_results": {"remarks": ["1 of the 6 melts showed Bragg peaks at first, and ended amorphous only when cooled again, faster."]}, "run_times": ["r²SCAN+rVV10 relaxation, perturbation theory with a field and Allen–Feldman sums in our DFT code (103 atoms): 618 s on 16 vCPUs (AMD EPYC)."]}